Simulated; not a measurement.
{"material": "amorphous Al₆₂Si₃₁Hf₇ oxide", "family": "amorphous high-κ oxides", "design": {"base": "Al", "second": "Si", "second_percent": 31, "third": "Hf", "third_percent": 7, "fourth": null, "fourth_percent": 0, "nitrogen": 0}, "nominal_atomic_percent": {"Al": 23.05, "Hf": 2.6, "O": 62.83, "Si": 11.52}, "method": "One cell of this glass, which learned potentials quenched from the melt and DFT then relaxed. One cell's values scatter about the glass's. Springs kept the hot anions from pairing. So fast a quench leaves more disorder than a real glass has, and the composition may really crystallise or unmix. VASP then calculated the cells in r²SCAN+rVV10 at one k-point, without spin. A cell counts as relaxed if no force is over 0.15 eV/Å. A learned potential proposes how the ions follow a strain or a field, and directions in which it slides are pinned. That can leave one cell's modulus a fifth too high. The moduli are Voigt's averages, an upper bound. Neighbours are counted within 1.32 times the cation's usual distance to its three nearest anions, and their means are over the cations. The mean bond length averages each kind of bond's median. The formation energy is from the elements' crystals and molecules, whose runs had their own cutoff and k-meshes, with no correction. The electrons' responses are plain r²SCAN's. The spectrum is of independent electrons on a finer mesh, with the empty bands raised by HSE06's shift. Tauc's line is fitted where α is 30,000 to 200,000 per cm, and no gap is given where it ends well below the cells' lowest transitions. The index is at 633 nm, from ε∞ in a finite field, with that spectrum's dispersion.", "check_against_measurements": {"summary": "Against measurements on dense films and bulk glasses of oxides and oxynitrides, this method's mean error, and its root-mean-square error in a change, were: density 1% low and 5% (45 cases); Young's modulus 18% low and 21% (29 cases); index 1% high and 3% (34 cases); dielectric constant κ 3% low and 37% (76 cases); Tauc gap 13% low and 23% (31 cases, and 1 with no value). Over amorphous materials of all sorts, they were 1% high and 2% for 50 bond lengths, and 1% high and 13% for 53 coordination numbers. No formation energy or thermal conductivity was compared.", "properties": {"density": {"bar": "met", "least_change_taken_as_resolved": "12%"}, "Young's modulus": {"bar": "missed, with an error in a change of 21% (23% among films), against a bar of 11% and 64% for predicting no change", "least_change_taken_as_resolved": "26%"}, "refractive index": {"bar": "missed, with an error in a change of 4.1% among films, against a bar of 3.5% and 19% for predicting no change", "least_change_taken_as_resolved": "7%"}, "dielectric constant κ": {"bar": "missed, with an error in a change of 37% (45% among films), against a bar of 15% and 90% for predicting no change", "least_change_taken_as_resolved": "57%"}, "Tauc gap": {"bar": "missed, with an error in a change of 23%, against a bar of 9% and 39% for predicting no change", "least_change_taken_as_resolved": "26%"}, "mean bond length": {"bar": "missed, with an error in a change of 2.7% among films, against a bar of 2% and 22% for predicting no change", "least_change_taken_as_resolved": "4%"}, "mean coordination number": {"bar": "missed, with an error in a change of 13% (15% among films), against a bar of 10% and 69% for predicting no change", "least_change_taken_as_resolved": "17%"}}}, "atoms_in_the_cell": {"Al": 22, "Hf": 3, "O": 61, "Si": 11}, "density_g_per_cm3": 3.75, "youngs_modulus_gpa": 127.079, "mean_coordination": 4.75, "mean_bond_length_angstrom": 1.817, "formation_energy_ev_per_atom": -3.153, "static_dielectric_constant": 9.022, "refractive_index": 1.693, "tauc_gap_ev": 6.002, "bulk_modulus_gpa": 98.599, "shear_modulus_gpa": 49.44, "electronic_dielectric_constant": 2.824, "hse06_gap_between_levels_at_gamma_ev": 5.731, "failures": [], "structure_from_the_learned_potential": {"cubic_cell_side_angstrom": 10.231, "positions_angstrom": {"Al": [[2.519, 6.868, 4.531], [7.184, 6.63, 7.657], [2.411, 2.569, 1.861], [3.863, 7.735, 1.705], [0.364, 8.953, 5.386], [1.584, 7.404, 10.222], [7.757, 3.464, 9.818], [8.214, 1.139, 1.348], [5.333, 9.096, 7.968], [5.212, 1.515, 10.082], [2.452, 1.06, 4.737], [1.56, 4.968, 1.101], [0.908, 2.834, 6.689], [5.019, 8.724, 4.033], [2.912, 0.815, 7.935], [9.117, 5.137, 5.681], [0.573, 2.267, 9.479], [6.278, 8.819, 0.548], [4.608, 5.893, 6.738], [10.188, 5.003, 8.598], [6.543, 3.282, 1.893], [2.343, 0.155, 0.642]], "Hf": [[4.883, 5.24, 0.563], [4.405, 4.178, 3.617], [4.929, 0.954, 2.919]], "O": [[0.926, 5.735, 9.828], [5.305, 7.277, 0.722], [1.432, 0.88, 2.013], [9.499, 3.64, 9.423], [5.384, 5.127, 5.183], [8.16, 6.646, 6.105], [7.488, 2.053, 8.735], [8.693, 6.979, 1.126], [5.528, 7.374, 7.424], [3.634, 3.963, 1.769], [8.798, 6.147, 8.577], [6.371, 7.959, 4.757], [0.782, 6.477, 1.973], [3.024, 6.234, 1.033], [1.642, 3.151, 0.377], [8.684, 9.925, 8.314], [10.057, 1.824, 7.717], [5.231, 9.17, 2.239], [8.072, 1.295, 6.209], [3.229, 7.098, 6.207], [8.868, 9.017, 5.338], [5.79, 2.726, 3.386], [3.727, 10.032, 4.282], [4.103, 2.067, 8.573], [8.132, 2.961, 1.287], [7.165, 7.705, 9.302], [6.344, 1.191, 1.394], [1.234, 8.926, 6.876], [3.712, 4.329, 6.824], [2.509, 7.39, 8.708], [6.22, 0.385, 4.38], [5.868, 4.917, 2.363], [5.985, 0.023, 6.924], [6.316, 5.002, 7.418], [7.849, 4.009, 5.466], [1.204, 3.822, 2.532], [0.176, 8.558, 9.911], [3.744, 1.249, 1.064], [2.32, 1.444, 6.44], [5.785, 2.544, 6.044], [0.898, 0.177, 4.404], [3.259, 2.223, 3.568], [3.863, 4.712, 9.235], [7.117, 5.191, 10.148], [3.859, 7.404, 3.496], [5.414, 9.898, 9.597], [10.178, 8.905, 2.395], [5.781, 3.23, 0.201], [1.027, 7.631, 4.526], [9.063, 0.975, 2.855], [3.606, 9.429, 7.595], [9.656, 0.983, 0.111], [8.588, 7.137, 3.547], [10.091, 5.188, 4.291], [7.953, 9.596, 0.654], [1.795, 3.268, 8.178], [2.62, 8.712, 0.907], [0.043, 4.556, 6.891], [2.547, 5.092, 4.303], [1.072, 2.907, 4.946], [1.825, 0.743, 9.312]], "Si": [[2.541, 8.156, 7.348], [0.194, 0.185, 2.896], [6.512, 1.052, 5.835], [6.385, 4.064, 6.041], [9.716, 7.331, 2.391], [8.048, 6.518, 10.012], [7.953, 7.797, 4.873], [3.404, 3.592, 8.217], [1.1, 4.257, 4.064], [9.269, 9.662, 9.815], [8.522, 1.228, 7.756]]}}, "structure_relaxed_by_dft": {"cubic_cell_side_angstrom": 10.225, "positions_angstrom": {"Al": [[2.531, 6.878, 4.537], [7.177, 6.611, 7.65], [2.41, 2.573, 1.856], [3.873, 7.734, 1.713], [0.367, 8.946, 5.388], [1.569, 7.396, 0.024], [7.749, 3.466, 9.8], [8.209, 1.148, 1.352], [5.333, 9.078, 7.974], [5.208, 1.519, 10.075], [2.446, 1.07, 4.736], [1.586, 4.962, 1.094], [0.911, 2.826, 6.683], [5.033, 8.75, 4.041], [2.906, 0.802, 7.934], [9.108, 5.126, 5.673], [0.568, 2.266, 9.469], [6.273, 8.821, 0.553], [4.595, 5.871, 6.755], [10.19, 5.0, 8.591], [6.544, 3.298, 1.901], [2.334, 0.152, 0.65]], "Hf": [[4.89, 5.242, 0.545], [4.399, 4.198, 3.608], [4.914, 0.969, 2.909]], "O": [[0.938, 5.723, 9.819], [5.311, 7.281, 0.717], [1.43, 0.887, 2.017], [9.491, 3.635, 9.406], [5.385, 5.116, 5.189], [8.152, 6.629, 6.099], [7.48, 2.057, 8.716], [8.68, 6.976, 1.13], [5.517, 7.349, 7.434], [3.636, 3.957, 1.753], [8.796, 6.143, 8.568], [6.368, 7.951, 4.758], [0.794, 6.505, 1.938], [3.045, 6.224, 1.045], [1.638, 3.147, 0.373], [8.671, 9.916, 8.309], [10.053, 1.814, 7.707], [5.226, 9.172, 2.231], [8.065, 1.281, 6.192], [3.218, 7.079, 6.226], [8.866, 9.007, 5.345], [5.776, 2.731, 3.381], [3.718, 10.043, 4.279], [4.096, 2.06, 8.568], [8.124, 2.966, 1.276], [7.168, 7.717, 9.285], [6.341, 1.198, 1.393], [1.227, 8.903, 6.883], [3.698, 4.303, 6.793], [2.51, 7.39, 8.74], [6.205, 0.362, 4.363], [5.86, 4.928, 2.364], [5.98, 10.218, 6.907], [6.313, 4.976, 7.421], [7.849, 3.986, 5.463], [1.209, 3.832, 2.525], [0.17, 8.549, 9.912], [3.736, 1.251, 1.06], [2.317, 1.438, 6.442], [5.775, 2.52, 6.032], [0.896, 0.177, 4.409], [3.252, 2.23, 3.564], [3.877, 4.726, 9.193], [7.107, 5.194, 10.129], [3.871, 7.413, 3.507], [5.415, 9.905, 9.593], [10.163, 8.916, 2.392], [5.775, 3.234, 0.205], [1.034, 7.633, 4.514], [9.05, 0.991, 2.865], [3.605, 9.413, 7.606], [9.648, 0.987, 0.11], [8.59, 7.135, 3.545], [10.078, 5.186, 4.282], [7.947, 9.594, 0.663], [1.789, 3.262, 8.177], [2.615, 8.707, 0.928], [0.042, 4.549, 6.883], [2.545, 5.103, 4.291], [1.082, 2.908, 4.941], [1.821, 0.737, 9.312]], "Si": [[2.536, 8.139, 7.369], [0.189, 0.198, 2.906], [6.506, 1.027, 5.82], [6.382, 4.041, 6.039], [9.714, 7.338, 2.385], [8.043, 6.525, 10.002], [7.95, 7.787, 4.875], [3.401, 3.583, 8.2], [1.101, 4.263, 4.058], [9.258, 9.656, 9.811], [8.516, 1.224, 7.741]]}}, "run_times": ["melt and quench on the learned potential PET-MAD-S 1.6 (with VASP's single points, to correct its pressure), 6 runs (97 to 102 atoms): 2,826 to 8,153 s each on 4 vCPUs (AMD EPYC, Intel Xeon).", "r²SCAN+rVV10 relaxation in VASP, 6 runs (97 to 102 atoms): 194 to 546 s each on 16 vCPUs (AMD EPYC, Intel Xeon).", "r²SCAN response to a field in VASP, 4 runs (97 to 102 atoms): 421 to 845 s each on 16 vCPUs (AMD EPYC, Intel Xeon).", "r²SCAN response to a field in VASP (again, by damped steps, as the Born charges had missed their sum rule) (97 atoms): 847 s on 16 vCPUs (AMD EPYC).", "r²SCAN+rVV10 force constants in VASP, 4 runs (97 to 102 atoms): 328 to 511 s each on 16 vCPUs (AMD EPYC).", "r²SCAN+rVV10 elastic constants in VASP, 6 runs (97 to 102 atoms): 535 to 1,375 s each on 16 vCPUs (AMD EPYC, Intel Xeon).", "HSE06 levels in VASP, 4 runs (97 to 102 atoms): 68 to 185 s each on 16 vCPUs (AMD EPYC, Intel Xeon).", "r²SCAN optical spectrum in VASP, 4 runs (97 to 102 atoms): 282 to 601 s each on 16 vCPUs (AMD EPYC, Intel Xeon)."]}